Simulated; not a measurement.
{"formula": "Li2TiF6", "space_group": "P4_2/mnm", "property": "refractive index and optical absorption", "method": {"name": "r²SCAN by independent particles, moved to HSE06's gap, without excitons, local fields, phonons or spin–orbit coupling", "program": "dft", "known_error": "In our tests on 54 crystals with direct gaps over 1.2 eV, it missed the refractive index measured below the gap by 3% on average, while Abbe numbers were about a quarter too high, and absorption near the edge was often only half the measured."}, "notes": ["The onsets share the error of HSE06's gap. We have no test on such crystals, and in our tests on other compounds of early transition metals HSE06 was usually wider than the measured gap, mostly an edge of absorption, by 0.4 to 1.0 eV.", "The remaining notes are on the crystal's structure and ground state.", "The gap of a halide in r²SCAN is typically 25 to 35% too narrow, by our tests."], "values": {"refractive_index_at_long_wavelengths": 1.55, "electronic_permittivity": 2.41, "refractive_index_at_589_nm": 1.57, "refractive_index_at_589_nm_by_polarisation": {"across c": 1.56, "along c": 1.59}, "birefringence_at_long_wavelengths": 0.028, "birefringence_at_589_nm": 0.029, "abbe_number": 50, "onset_of_direct_absorption_at_1_per_μm_eV": 6.96, "onset_above_band_gap_eV": 0.17, "onset_of_direct_absorption_at_10_per_μm_eV": 7.19, "direct_absorption_at_589_nm_per_μm": 0, "efficiency_of_an_ideal_solar_cell_0.5_μm_thick_by_direct_absorption_percent": 0.0}, "structure": {"cell": {"a": 4.623, "c": 8.876}, "sites": [["Li", "4e", 0, 0, 0.3384], ["Ti", "2a", 0, 0, 0], ["F", "4f", 0.2874, 0.2874, 0], ["F", "8j", 0.3056, 0.3056, 0.3452]], "relaxed_in": "r²SCAN", "starting_structure": "a measured one from the Crystallography Open Database"}, "ground_state": {"method": "r²SCAN", "program": "dft", "energy_above_hull_meV_per_atom": 0, "magnetic_order": "none"}, "notes_on_the_results": {"notes": ["Every transition is moved up by 1.68 eV, which makes the least direct gap 6.79 eV, as in HSE06. That is also its band gap.", "The transition across r²SCAN's least direct gap, at Γ, is forbidden or nearly so: its Kane energy 2|p|²/m is under 0.01 eV. The first transition at that point whose mean Kane energy is 1 eV or more lies 1.62 eV higher.", "The polarisations' onsets lie close together: their spread, from where one reaches 1 per μm to where all do, is 0.05 eV.", "Up to 14 eV, the mean ε₂, smoothed, has peaks of 5.3 at 7.6 eV, 3.8 at 10.4 eV and 3.9 at 11.1 eV."]}, "run_times": {"this_property": ["HSE06 single point with band energies (18 atoms, 32 k-points, bands at 1 k-point): 12 s on 16 vCPUs (AMD EPYC).", "r²SCAN single point with independent-particle optics, 2 runs (18 atoms, 100 k-points): 11 s (1 k-point for the optics, 41 empty bands) and 2.6 min (56 empty bands) on 4 vCPUs (AMD EPYC).", "Together these used 14 vCPU-minutes."]}}